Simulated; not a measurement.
{"formula": "La4GaTe2Se", "space_group": "P2/m", "property": "optical response and colour of a metal", "method": {"name": "r²SCAN+rVV10", "program": "dft", "known_error": "In our tests on 21 metals, its reflectance near 633 nm missed the measured one by 4 percentage points in the median, but by 19 to 28 in copper, TiN and AuAl₂, and in an earlier test by 38 in VN."}, "notes": ["The spectrum is that of independent particles, without local fields or spin–orbit coupling. The free electrons' damping isn't calculated, but taken as 0.1 eV. The transitions between bands are smeared by 0.1 eV, and their lifetimes, which would smooth peaks and dips, are left out.", "A reflectance is a flat surface's at normal incidence, and the colour is that of its mirror reflection in daylight. They and ε are means over polarisations. The film is free-standing and has that mean ε, and the sunlight is AM1.5G. The sphere is far smaller than the wavelength, and a value for a range is a mean over photon energy. The dip is the lowest clear local minimum from 390 to 750 nm, and its place is only rough.", "r²SCAN+rVV10 misplaces the f levels of La, so the transitions from or to them are unreliable.", "The lowest plasmon is taken as the first energy at which ε₁ rises through zero with an ε₂ under 2, or under 5 if that zero is sharp. The strongest peak of energy loss can lie far higher. Over 8 eV ε₁ often grazes zero, so the plasmon can be many eV wide, and another zero could have counted. Its energy hasn't been tested against measurement."], "values": {"unscreened_plasma_energy_of_free_electrons_eV": 2.83, "least_unscreened_plasma_energy_over_polarisations_eV": 2.66, "polarisation_of_plasmon_and_onset": "none, as they are those of the mean ε", "lowest_plasmon_eV": 10.95, "interband_onset_eV": null, "reflectance_percent": {"450 nm": 23, "550 nm": 29, "633 nm": 31, "650 nm": 32}, "permittivity_at_633_nm": {"ε1": 2.0, "ε2": 7.0}, "dip_in_reflectance": {"wavelength_nm": 420, "reflectance_percent": 22}, "interband_ε2": {"0.5 eV": 18, "0.75 eV": 23, "1 eV": 18, "1.25 eV": 14, "1.5 eV": 8.7, "2 eV": 6.8, "3 eV": 4.2, "5 eV": 8.0}, "colour_CIELAB": {"L*": 60, "a*": 1, "b*": 9, "C*": 9}, "sunlight_absorbed_by_an_opaque_piece_percent": 61, "daylight_through_a_10_nm_film_percent": 55, "width_of_hyperbolic_range_eV": 0.0, "absorption_of_a_small_sphere_in_water_um2_per_um3": {"400 to 700 nm": 19, "700 to 1350 nm": 12}, "mean_interband_ε2_from_800_to_2500_nm": 17}, "structure": {"cell": {"a": 7.722, "b": 4.44, "c": 7.857, "beta": 108.99}, "sites": [["La", "2m", 0.2515, 0, 0.7714], ["La", "2n", 0.24, 0.5, 0.2303], ["Ga", "1a", 0, 0, 0], ["Te", "1f", 0, 0.5, 0.5], ["Te", "1g", 0.5, 0, 0.5], ["Se", "1e", 0.5, 0.5, 0]], "relaxed_in": "r²SCAN+rVV10", "starting_structure": "a calculated one from the Alexandria database"}, "ground_state": {"method": "r²SCAN+rVV10", "program": "dft", "energy_above_hull_meV_per_atom": 19, "magnetic_order": "none"}, "notes_on_the_results": {"notes": ["The free electrons' plasma energy is 2.83 eV (2.9 at 27° from a, 2.9 along b and 2.7 at 46° from c). The mean ε₁ first rises through zero at 0.58 eV, but with an ε₂ of 24 that is too damped to count as a plasmon. The lowest zero that is sharp, or has little loss, is the plasmon at 10.95 eV.", "Up to 8 eV, the mean ε₂ of the transitions between bands has local peaks of 23 at 0.7 eV and 9.5 at 4.4 eV. It is already over 1 at 0.3 eV, the lowest energy that is looked at, so no onset is given. A clear window, in which it stays under 1 just above the plasmon, is looked for only where the plasmon lies under 5 eV.", "At 633 nm, depending on the polarisation, the reflectance runs from 27 to 35%, a contrast of 8 points.", "Between 0.5 and 5 eV, a small sphere of it in water absorbs with its most prominent peak at 2.40 eV, where its cross-section for each volume is 21 μm² per μm³ and ε is 2.2 + 5.4i for the polarisation that absorbs most. By 5 eV that cross-section has risen further, to 49. The sphere's plasmon needs ε₁ near −3.5 and a small ε₂.", "From 0.54 eV to 1.09 eV, ε₁ is negative for one polarisation and positive for another, and that is the widest of several such stretches. But to count as hyperbolic it has to be larger in size than ε₂ in both, and no such range is 0.05 eV wide. Within that stretch it comes nearest at 0.58 eV, where ε is −4.4 + 26i along b and 3.1 + 20i at 13° from c."]}, "run_times": {"this_property": ["r²SCAN+rVV10 single point with independent-particle optics (8 atoms, 240 k-points, 120-point k-mesh for the optics, 171 bands, k·p interpolation between the k-points): 61 s on 16 vCPUs (AMD EPYC)."]}}